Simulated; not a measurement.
{"formula": "AgBi2F8", "space_group": "C2/m", "property": "refractive index and optical absorption", "method": {"name": "r²SCAN by independent particles, moved to HSE06's gap, without excitons, local fields, phonons or spin–orbit coupling", "program": "dft", "known_error": "We have no test on magnets, and in our tests on 54 other crystals with direct gaps over 1.2 eV, it missed the refractive index measured below the gap by 3% on average."}, "notes": ["The onsets share the error of HSE06's gap. We have no test on such magnets, and in our tests on 44 magnetic insulators of 3d metals HSE06 missed the measured gap by 0.7 eV on average.", "The remaining notes are on the crystal's structure and ground state.", "r²SCAN can choose the wrong magnetic order, or give one to a crystal that really has none."], "caution": "Some of these results are doubtful; see the notes after them.", "structure": {"cell": {"a": 7.076, "b": 10.214, "c": 4.457, "beta": 108.05}, "sites": [["Ag", "2a", 0, 0, 0], ["Bi", "4h", 0, 0.308, 0.5], ["F", "4g", 0, 0.2183, 0], ["F", "4i", 0.3151, 0, 0.1731], ["F", "8j", 0.1977, 0.1392, 0.6066]], "relaxed_in": "r²SCAN", "starting_structure": "a calculated one from the Alexandria database"}, "values": {"refractive_index_at_long_wavelengths": 1.89, "electronic_permittivity": 3.58, "refractive_index_at_589_nm": 2.18, "refractive_index_at_589_nm_by_polarisation": {"at 24° from c": 1.88, "along b": 2.24, "at 42° from a": 2.39}, "birefringence_at_long_wavelengths": 0.204, "birefringence_at_589_nm": 0.512, "abbe_number": null, "onset_of_direct_absorption_at_1_per_μm_eV": 2.21, "onset_above_band_gap_eV": 0.08, "onset_of_direct_absorption_at_10_per_μm_eV": 2.26, "direct_absorption_at_589_nm_per_μm": 0, "efficiency_of_an_ideal_solar_cell_0.5_μm_thick_by_direct_absorption_percent": 17.0}, "ground_state": {"method": "r²SCAN", "program": "dft", "energy_above_hull_meV_per_atom": 80, "magnetic_order": "antiferromagnetic"}, "notes_on_the_results": {"notes": ["Every transition is moved up by 1.21 eV, which makes the least direct gap 2.21 eV, as in HSE06. The band gap in HSE06 is 2.14 eV, and without phonons nothing is absorbed between the two.", "The transition across r²SCAN's least direct gap is forbidden or nearly so: its Kane energy 2|p|²/m is under 0.01 eV. No transition at that point up to 3.0 eV higher has a mean Kane energy of 1 eV. But absorption is strong just above that gap, so the transition across the least direct gap doesn't describe the edge.", "Some polarisation reaches 1 per μm at 2.21 eV, and at 2.31 eV all of them do, a spread of 0.10 eV. The first polarisation lies at 54° from c and the last at 35° from c, 89° apart.", "Up to 9 eV, the mean ε₂, smoothed by 0.1 eV, has peaks of 2.5 at 2.4 eV, 1.1 at 4.6 eV, 0.94 at 5.3 eV and 4.3 at 8.5 eV.", "The mean index doesn't rise from 656 nm to 486, where it is 2.04 and 1.72, so it has no Abbe number.", "Sunlight (AM1.5G) offers 11.8 mA/cm² above the band gap of 2.14 eV, of which a film 500 nm thick on a mirror, with no reflection at its front, absorbs 10.1 by direct transitions. With only the radiative loss of a perfect absorber with that gap, a film's efficiency would be 17.0%. That is as uncertain as the absorption near the edge.", "The shift exceeds the gap that it corrects, so the strength of the absorption near the edge is uncertain. Where that absorption is strong, the index is uncertain too, even at long wavelengths. In a magnet one shift for all transitions is crude, and those within an ion's own shell, which colour many such crystals, are missing. If p, d or f levels of Bi form a band edge, spin–orbit coupling mixes them, which can brighten a weak or forbidden transition, though not one that parity forbids, and can shrink the spread between polarisations.", "The remaining notes are on the crystal's structure and ground state.", "Without a U, the gap in r²SCAN of a compound with moments on an open d shell can be several times too narrow."]}, "run_times": {"this_property": ["HSE06 single point with band energies (22 atoms, 24 k-points, bands at 3 k-points, spin-polarised): 45 s on 16 vCPUs (AMD EPYC).", "r²SCAN single point with independent-particle optics (22 atoms, 135 k-points, 171 bands, k·p interpolation between the k-points, spin-polarised): 73 s on 16 vCPUs (AMD EPYC).", "r²SCAN single point with independent-particle optics (22 atoms, 135 k-points, 1 k-point for the optics, 29 empty bands, spin-polarised): 25 s on 16 vCPUs (AMD EPYC).", "Together these used 38 vCPU-minutes."]}}